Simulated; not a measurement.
{"subject": "Diffusion of one Mn adatom on Ni(111)", "series": ["Adatoms on Ni(111), in which the adatom changes", "Mn adatoms on metals' close-packed faces, in which the substrate's metal changes"], "substrate": "The cell has Ni₆₄ and one adatom, in 10.05 × 10.05 Å at 60°, and is 22.0 Å high. It was cut from the fcc crystal (a = 3.554 Å in RPBE), with close-packed rows along x, and its lowest 32 atoms are held. In RPBE the slab's moments of over 0.3 μB are all parallel. The clean slab was relaxed in each semilocal method, also from one random shake, which found nothing lower by over 0.02 eV. No other reconstruction was tried, whatever the real face does.", "method": {"RPBE": "Plane-wave PAW in the DFT code, with a cutoff of 420 eV (the middle of a smooth one), 3 × 3 k-points centred on Γ, Gaussian smearing of 0.15 eV extrapolated to zero, and a dipole correction. Spin is collinear, with a free moment. Each site and saddle is converged to 0.03 eV/Å on DFT's own forces, and each saddle's DFT curvature along its path is negative or nearly zero, unless a doubt says otherwise. Forces had an SCF tolerance of 1e-6 eV an atom, which is looser than the default. Each energy had the default, and the program's search for lower electronic states. In a magnetic slab that search keeps the order of the slab's moments.", "r²SCAN+rVV10": "Converged in the same way at its own lattice constant (-2.5%), with a cutoff of 510 eV. Its points began at RPBE's, and it had no search of its own for other sites or paths.", "search": "The learned potential PET-OMat-S v1.0.0, corrected to this case's 10 RPBE points, proposed the structures. From 6 unlike places it found 2 sites and traced 1 path between sites, and 4 exchanges with one surface atom, of which DFT followed the lowest if it came within about 0.6 eV of the hops. Every energy here is DFT's, but which sites a saddle joins, and the stability of each point in other directions, rest on that corrected potential. An exchange that DFT didn't follow can still end far below the adatom's lowest site.", "left_out": "The energies have no zero-point or thermal part, and no spin–orbit coupling. The cell is neutral, and the surface has no defects but those named."}, "known_errors": ["Against 87 measured barriers on flat faces, mostly of metals, r²SCAN+rVV10's median error is 26% (0.08 eV), more often too high than too low, which misses our mark of 20%. Between cases that share an adatom or a substrate and differ by over 0.1 eV, it has the right order in 169 of 186 pairs, with a mean error of 47% of the mean difference. The measurements have errors too, and those of different laboratories sometimes differ severalfold. On the 67 that all three have, the median errors are 25% in r²SCAN+rVV10, 26% in PBEsol and 19% in RPBE.", "Against 26 measured adsorption energies of metal atoms, nearly all on metals, r²SCAN+rVV10's median error is 26% (0.53 eV; always guessing the measured median gives 15%), and it binds too strongly in 21. That misses our mark of 10%.", "A harder search from other starts, begun on another potential, was made for 24 random cases of this sort. It changed none of 31 barriers by over 0.03 eV, and 2 more had a value in only one of the searches. Rearranged structures are only met by chance, and it met one over 0.1 eV below the usual search's lowest in 1 of those cases. In one its lowest site was 1.6 eV (20%) higher.", "In 15 random cases on flat metals, two more layers with a finer k-mesh and more vacuum changed barriers by a mean of 0.01 eV (2% of their mean size) and at most 0.03 eV, and adsorption energies by a mean of 0.04 eV (1% or less of their mean size) and at most 0.14 eV. In 1 case the larger cell gave no barrier. In one more the two cells' lowest sites were unlike structures, 2.8 eV apart.", "In 11 random cases on flat metals, a wider cell changed barriers by a mean of 0.01 eV (3% of their mean size) and at most 0.07 eV, and adsorption energies by a mean of 0.04 eV (1% of their mean size) and at most 0.11 eV. In one more the two cells' lowest sites were unlike structures, 1.1 eV apart."], "meanings": "An adsorption energy is from the clean slab and the free atom, and is negative where the atom binds. A barrier for hopping is the highest saddle on the lowest route that was found from the adatom's lowest site to a copy of it, less that site's energy. A structure counts as rearranged, and not as a site, if an atom of the slab has left its place, or if the adatom lies over 2 Å below where it would touch the slab from above (by covalent radii).", "energies_eV": {"barrier for hopping, in the easiest direction": {"RPBE": 0.059, "r²SCAN+rVV10": 0.075}, "adsorption energy": {"RPBE": -2.904, "r²SCAN+rVV10": -3.436}}, "rates_per_second": {"about": "At 25, 100, 250 and 400 °C, for crossing one copy of that saddle from the site that its barrier counts from, by transition-state theory with no tunnelling or recrossing. Every method takes RPBE's prefactors, which treat the adatom alone, on a held slab, as a quantum harmonic oscillator. The prefactors haven't been checked against measurements, and an error of 0.1 eV in a barrier changes a rate 49-fold at 25 °C and 5.6-fold at 400 °C.", "hopping, in the easiest direction": {"prefactor": "1.8e12, 1.8e12, 1.8e12, 1.8e12 (from vibrations of 2.3, 2.4 and 5.9 THz at the site, and 3.1 and 6.0 THz across the saddle)", "RPBE": "1.8e11, 2.8e11, 4.7e11, 6.4e11", "r²SCAN+rVV10": "9.5e10, 1.7e11, 3.3e11, 4.8e11"}}, "routes_in_RPBE": {"barrier for hopping, in the easiest direction": "Routes of this height span the whole plane. On the corrected potential one of them has 2 moves, of 1.4 and 1.5 Å, and advances by (-2.5, 0.0) Å."}, "sites_and_saddles_in_RPBE": {"lowest site": {"place": "an hcp hollow (above an atom of the second layer)", "nearest_neighbours_A": "2 Ni at 2.41, 1 Ni at 2.42", "height_over_the_clean_slab's_outermost_atom_A": 1.9, "most_displaced_atom_of_the_slab": "Ni, by 0.04 Å", "adatom's_Bader_charge_e": 0.52, "adatom's_Hirshfeld_moment_muB_along_the_top_layer's": 4.38, "change_in_the_work_function_eV": -0.71, "atoms_around_the_adatom_A": "Mn 0.00 0.00 0.00; Ni -1.29 0.74 -1.90; Ni 1.29 0.74 -1.90; Ni 0.00 -1.49 -1.90; Ni 0.00 2.89 -1.88; Ni -2.50 -1.45 -1.88; Ni 2.51 -1.45 -1.88; Ni 0.00 -0.01 -3.94"}, "saddle of the hop": {"energy_over_the_lowest_site_eV": 0.059, "place": "a bridge", "nearest_neighbours_A": "2 Ni at 2.35, 1 Ni at 2.77", "height_over_the_clean_slab's_outermost_atom_A": 1.91, "most_displaced_atom_of_the_slab": "Ni, by 0.08 Å", "adatom's_Bader_charge_e": 0.52, "adatom's_Hirshfeld_moment_muB_along_the_top_layer's": 4.4, "change_in_the_work_function_eV": -0.72, "adatom's_rough_share_of_the_motion_along_the_path": 0.98, "atoms_around_the_adatom_A": "Mn 0.00 0.00 0.00; Ni -1.32 -0.07 -1.95; Ni 1.32 -0.07 -1.95; Ni 0.00 2.07 -1.84; Ni 0.00 -2.22 -1.84; Ni -2.52 2.11 -1.89; Ni 2.52 2.11 -1.89; Ni -2.52 -2.25 -1.90; Ni 2.52 -2.25 -1.90; Ni 0.00 -0.80 -3.95"}, "other site 1": {"energy_over_the_lowest_site_eV": 0.025, "place": "an fcc hollow (above no atom of the second layer)", "nearest_neighbours_A": "3 Ni at 2.42", "height_over_the_clean_slab's_outermost_atom_A": 1.92, "most_displaced_atom_of_the_slab": "Ni, by 0.03 Å", "adatom's_Bader_charge_e": 0.52, "adatom's_Hirshfeld_moment_muB_along_the_top_layer's": 4.39, "change_in_the_work_function_eV": -0.73, "atoms_around_the_adatom_A": "Mn 0.00 0.00 0.00; Ni 1.28 -0.74 -1.92; Ni 0.00 1.48 -1.92; Ni -1.28 -0.74 -1.92; Ni 2.51 1.45 -1.89; Ni 0.00 -2.89 -1.89; Ni -2.51 1.45 -1.89"}}, "clean_surface": {"work_function_eV": {"RPBE": 4.86, "r²SCAN+rVV10": 4.98}, "top_layer's_d_band_centre_from_the_Fermi_level_eV": {"RPBE": {"Ni": -1.41}}, "largest_Hirshfeld_moment_of_an_atom_muB": {"RPBE": 0.71, "r²SCAN+rVV10": 0.84}}, "free_atom": {"moment_muB": {"RPBE": 5.0, "r²SCAN+rVV10": 5.0}}, "run_times": ["r²SCAN+rVV10 relaxation of a bulk metal in the DFT code (1 atoms): 9 s on 8 vCPUs (AMD EPYC).", "r²SCAN+rVV10 relaxation of a clean slab (64 atoms): 390 s on 16 vCPUs (AMD EPYC).", "RPBE relaxation of a bulk metal in the DFT code (1 atoms): 8 s on 8 vCPUs (AMD EPYC).", "RPBE relaxation of a clean slab, 2 runs (64 atoms): 31 to 157 s each on 16 vCPUs (AMD EPYC).", "search for sites and paths on the learned potential PET-OMat-S v1.0.0 (65 atoms): 102 s on 8 vCPUs (AMD EPYC).", "RPBE single points that steer the search in the DFT code, 3 runs (65 atoms): 124 to 489 s each on 16 vCPUs (AMD EPYC, Intel Xeon).", "search for sites and paths on the learned potential PET-OMat-S v1.0.0, corrected to the DFT points so far, 2 runs (65 atoms): 100 to 160 s each on 8 vCPUs (AMD EPYC, Intel Xeon).", "RPBE points that settle a minimum, and its search for lower states, in the DFT code, 2 runs (65 atoms): 190 to 594 s each on 16 vCPUs (Intel Xeon).", "RPBE points that settle a saddle, and its search for lower states, in the DFT code (65 atoms): 263 s on 16 vCPUs (Intel Xeon).", "RPBE single point of a clean slab, with the search for lower states, in the DFT code (64 atoms): 146 s on 16 vCPUs (AMD EPYC).", "RPBE states of a free atom in the DFT code (1 atoms): 13 s on 8 vCPUs (AMD EPYC).", "RPBE single points for the adatom's vibrations in the DFT code, 2 runs (65 atoms): 298 to 512 s each on 16 vCPUs (Intel Xeon).", "r²SCAN+rVV10 single point of a clean slab, with the search for lower states, in the DFT code (64 atoms): 299 s on 16 vCPUs (AMD EPYC).", "r²SCAN+rVV10 states of a free atom in the DFT code (1 atoms): 39 s on 8 vCPUs (AMD EPYC).", "r²SCAN+rVV10 points that settle a minimum, and its search for lower states, in the DFT code, 2 runs (65 atoms): 699 to 851 s each on 16 vCPUs (AMD EPYC, Intel Xeon 6975P-C).", "r²SCAN+rVV10 points that settle a saddle, and its search for lower states, in the DFT code (65 atoms): 922 s on 16 vCPUs (Intel Xeon)."]}